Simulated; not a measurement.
{"formula": "LuAlO3", "space_group": "Imma", "property": "Seebeck coefficient against doping and temperature", "of": {"carriers": "electrons"}, "method": {"name": "Boltzmann equation at a constant relaxation time, on HSE06's bands with spin–orbit coupling, as our own script fitted them to its levels and r²SCAN's", "program": "The DFT code and BoltzTraP2 26.3.1", "known_error": "In our only tests with gaps over 1 eV in r²SCAN, on three oxides and TiCoSb, whose gaps reach 2.2 eV, it fell short of all 14 measured coefficients, typically by a third."}, "notes": ["BoltzTraP2 interpolated the bands from 158 k-points that symmetry leaves distinct, and misses further points near the edges by about 2 meV.", "Each mass is that of one parabolic band with as many electrons and the same conductivity or Seebeck coefficient.", "The values without an axis are for grains of all orientations side by side.", "While one sign of carrier conducts, the coefficient depends on how the relaxation time changes with energy, and not on its length. The second set of values has scattering in proportion to the density of states, which in doped crystals missed measurements by more, nearly always falling short, and sometimes had the wrong sign.", "The highest power factor is sought among the dopings of 10¹⁷ to 10²¹ per cm³ that give the coefficient the carriers' own sign, and leave the Fermi level within 0.5 eV of the gap.", "Doping only moves the Fermi level in the static crystal's bands, which is crude at 10²¹ per cm³. Phonon drag and polarons are left out, and whether the crystal can be so doped or so heated isn't calculated.", "The remaining notes are on the crystal's structure and ground state.", "The gap in r²SCAN is typically 20 to 30% too narrow, by our tests."], "caution": "Some of these results are doubtful; see the notes after them.", "structure": {"cell": {"a": 5.167, "b": 7.413, "c": 5.179}, "sites": [["Lu", "4e", 0, 0.25, 0.48], ["Al", "4a", 0, 0, 0], ["O", "4e", 0, 0.25, 0.8997], ["O", "8g", 0.25, 0.0557, 0.25]], "relaxed_in": "r²SCAN", "starting_structure": "a guess, made by putting other elements into another crystal's structure, and relaxing or resizing it with learned potentials"}, "values": {"net_doping_per_cm3": [1e+18, 1e+19, 1e+20, 1e+21], "seebeck_coefficient_microvolt_per_K": {"300 K": [-440, -246, -88, -22], "600 K": [-531, -334, -154, -44], "900 K": [-586, -388, -200, -65]}, "seebeck_coefficient_with_scattering_by_density_of_states_microvolt_per_K": {"300 K": [-388, -200, -58, -9], "600 K": [-480, -284, -111, -19], "900 K": [-532, -335, -151, -30]}, "seebeck_coefficient_by_axis_microvolt_per_K": {"a": {"300 K": [-440, -247, -89, -22], "600 K": [-532, -335, -154, -44], "900 K": [-587, -389, -201, -66]}, "b": {"300 K": [-440, -246, -89, -22], "600 K": [-532, -335, -154, -45], "900 K": [-587, -389, -201, -66]}, "c": {"300 K": [-438, -245, -87, -21], "600 K": [-528, -332, -151, -43], "900 K": [-582, -385, -197, -63]}}, "conductivity_over_relaxation_time_1e18_per_ohm_m_s": {"300 K": [0.043, 0.43, 4.1, 34], "600 K": [0.041, 0.41, 4.0, 33], "900 K": [0.04, 0.4, 3.9, 33]}, "conductivity_over_relaxation_time_by_axis_1e18_per_ohm_m_s": {"a": {"300 K": [0.048, 0.48, 4.7, 39], "600 K": [0.047, 0.47, 4.6, 38], "900 K": [0.045, 0.45, 4.4, 38]}, "b": {"300 K": [0.052, 0.51, 4.9, 41], "600 K": [0.05, 0.5, 4.8, 41], "900 K": [0.048, 0.48, 4.7, 40]}, "c": {"300 K": [0.029, 0.29, 2.7, 21], "600 K": [0.028, 0.28, 2.6, 21], "900 K": [0.026, 0.26, 2.5, 21]}}, "fermi_level_above_the_conduction_band_bottom_eV": {"300 K": [-0.07, 0.0, 0.11, 0.48], "600 K": [-0.19, -0.07, 0.09, 0.47], "900 K": [-0.33, -0.15, 0.06, 0.46]}, "conductivity_mass_in_electron_masses": {"300 K": [0.65, 0.66, 0.68, 0.83], "600 K": [0.68, 0.68, 0.7, 0.84], "900 K": [0.71, 0.71, 0.73, 0.86]}, "seebeck_mass_in_electron_masses": {"300 K": [0.66, 0.66, 0.67, 0.74], "600 K": [0.67, 0.67, 0.68, 0.74], "900 K": [0.68, 0.68, 0.69, 0.74]}, "highest_power_factor_over_relaxation_time_1e10_W_per_m_K2_s": {"300 K": 3.4, "600 K": 9.6, "900 K": 17}, "doping_at_that_power_factor_per_cm3": {"300 K": 5e+19, "600 K": 1e+20, "900 K": 3e+20}, "seebeck_coefficient_at_that_power_factor_microvolt_per_K": {"300 K": -130, "600 K": -131, "900 K": -136}, "gap_of_these_bands_eV": 6.28}, "ground_state": {"method": "r²SCAN", "program": "dft", "energy_above_hull_meV_per_atom": 57, "magnetic_order": "none"}, "notes_on_the_results": {"notes": ["The bands are r²SCAN's, corrected by a fit to HSE06's own levels at 62 k-points. Near the edges the fit misses a point that is left out of it by about 15 meV, on average.", "The bands have a gap of 6.28 eV, against a gap of 5.20 eV in r²SCAN with spin–orbit coupling.", "Within 0.3 eV of their bottom, the conduction bands have minima at Γ (one valley). Near the valence band's top the fit misses one of HSE06's own levels by 58 meV.", "The remaining notes are on the crystal's structure and ground state.", "Another structure of this formula, one from the Materials Project in space group Pnma, lies 50 meV per atom below the crystal."]}, "run_times": {"this_property": ["r²SCAN+SOC single point with band energies, 4 runs (10 atoms, 5×5×5 k-mesh): from 5 s (bands at 27 k-points) to 18 s (bands at 103 k-points) on 16 vCPUs, summing to 40 s.", "r²SCAN+SOC single point with band energies, 2 runs (10 atoms, 5×5×5 k-mesh): 13 s (bands at 4 k-points) and 15 s (bands at 8 k-points) on 4 vCPUs (Intel Xeon).", "Gaussian-process model of a hybrid's correction to the bands, 4 runs: 1 to 2 s each on 4 vCPUs (AMD EPYC), summing to 6 s.", "HSE06+SOC single point with band energies, 3 runs (10 atoms, 48 k-points, light settings): from 33 s to 77 s (both of those: bands at 15 k-points) on 16 vCPUs, summing to 3.0 min.", "BoltzTraP2, band interpolation and Boltzmann transport (10 atoms, 8 bands, 158 irreducible k-points): 8 s on 4 vCPUs (AMD EPYC).", "BoltzTraP2, band interpolation and search for valleys (10 atoms, 8 bands, 158 irreducible k-points): 4 s on 4 vCPUs (AMD EPYC).", "Together these used 62 vCPU-minutes."]}}